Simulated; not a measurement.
{"formula": "Rb3TaS4", "space_group": "Pnma", "property": "effective masses", "method": {"name": "r²SCAN+rVV10 without spin–orbit coupling or phonons, as the bare bands' conductivity masses, averaged over each edge's carriers at 300 K", "program": "The DFT code and BoltzTraP2 26.3.1", "known_error": "We have no test on bands as narrow as its holes', whose masses depend strongly on the functional, and whose real carriers often hop as small polarons, while in our tests the electrons' masses of 12 semiconductors were 8% off HSE06's."}, "notes": ["A carrier's mass is the harmonic mean over directions.", "The distance to the next band is the least at one k-point, among the states within 0.1 eV of the edge.", "Spin–orbit coupling on its heavy atoms can change the masses markedly.", "The remaining notes are on the crystal's structure and ground state.", "The gap in r²SCAN+rVV10 is typically 20 to 30% too narrow, by our tests."], "structure": {"cell": {"a": 9.559, "b": 10.975, "c": 9.601}, "sites": [["Rb", "4c", 0.1422, 0.25, 0.0853], ["Rb", "8d", 0.0509, 0.5419, 0.29], ["Ta", "4c", 0.2179, 0.25, 0.5159], ["S", "4c", -0.0015, 0.25, 0.4226], ["S", "4c", 0.1999, 0.25, 0.7516], ["S", "8d", 0.1672, 0.5786, 0.9494]], "relaxed_in": "r²SCAN+rVV10", "starting_structure": "a calculated one from the Materials Project"}, "values": {"electron_mass_mₑ": 2.5, "electron_masses_by_direction_mₑ": {"along a": 1.8, "along c": 2.7, "along b": 3.5}, "electron_density_of_states_mass_mₑ": 2.7, "effective_density_of_conduction_states_at_300_K_per_cm3": 1.1e+20, "conduction_bottom_at": "Γ", "distance_to_the_next_conduction_band_eV": 0.02, "hole_mass_mₑ": 3.5, "hole_masses_by_direction_mₑ": {"along b": 2.7, "along a": 2.9, "along c": 7.8}, "hole_density_of_states_mass_mₑ": 3.2, "effective_density_of_valence_states_at_300_K_per_cm3": 1.4e+20, "valence_top_at": "Γ", "distance_to_the_next_valence_band_eV": 0.0}, "ground_state": {"method": "r²SCAN+rVV10", "program": "dft", "energy_above_hull_meV_per_atom": 0, "magnetic_order": "none"}, "run_times": {"this_property": ["r²SCAN+rVV10 single point with band energies, 6 runs (32 atoms, 3×3×3 k-mesh): from 18 s (bands at 16 k-points) to 2.4 min (bands at 320 k-points) on 16 vCPUs (AMD EPYC), summing to 8.0 min.", "BoltzTraP2, band interpolation and Boltzmann transport (32 atoms, 20 bands, 354 irreducible k-points): 7 s on 4 vCPUs (Intel Xeon).", "Together these used 2.1 vCPU-hours."]}}